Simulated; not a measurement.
{"formula": "YMg2Co", "space_group": "P-1", "property": "relaxed structure and formation energy", "method": {"name": "r²SCAN", "program": "dft", "known_error": "On magnetic metals in our tests, it missed measured formation enthalpies by 0.08 eV per atom and volumes by 2% on average. Its competing phases and elements may have used any of our builds. Put on one zero, their energies agreed within 0.13 meV per atom in nine of ten, but about one magnetic run in fifty ended in another state."}, "notes": ["A learned potential took the relaxation's first steps, and DFT finished it. No distortion of lower symmetry was looked for, except any that an order of spins or orbitals brings, so the crystal may be unstable against one.", "The hull is built from a list of measured and predicted phases of these elements, in the same method. Most of those were relaxed by a learned potential and then loosely by DFT, which in a few left the potential's cell as it was.", "In our tests the cohesive energies of 22 transition metals missed by 0.4 eV per atom on average, and a compound carries its elements' errors in proportion.", "The states at the Fermi level are averaged over about 0.1 eV.", "A label such as Mg1 counts that element's sites, in the structure's order.", "The formation energy is relative to hcp Y (ferromagnetic in r²SCAN, unlike the real metal; the moments lower that metal by about 40 meV per Y atom), hcp Mg and ferromagnetic fcc Co (lower in r²SCAN than its usual form).", "r²SCAN puts the magnetic metals Cr, Fe and Co too low in energy beside many of their compounds, so one that has been made can seem unstable, most of all where that element is among its competing phases. In our tests, the formation energies of CoSb, Co₂P, Zr₂Co, HfCo₂, FeGe, FeSi and Cr₃Si lay about 0.1 to 0.2 eV per atom above measured ones, but those of Pt's alloys with Cr or Fe (CrPt₃, FePt, FePt₃ and Fe₃Pt) lay about as far below.", "r²SCAN can give a metal moments that are too large, or that the real one lacks, and can choose the wrong order."], "caution": "Some of these results are doubtful; see the notes after them.", "structure": {"cell": {"a": 5.309, "b": 5.479, "c": 7.19, "alpha": 68.31, "beta": 78.93, "gamma": 61.78}, "sites": [["Y", "2i", 0.2423, 0.3129, 0.3433], ["Mg", "2i", 0.0854, 0.9299, 0.8113], ["Mg", "2i", 0.4065, 0.2813, 0.8425], ["Co", "2i", 0.2957, 0.7073, 0.4993]], "relaxed_in": "r²SCAN", "before_relaxation": {"source": "a calculated one from the Alexandria database", "space_group": "C2/c", "cell": {"a": 5.411, "b": 13.143, "c": 5.264, "beta": 115.51}, "sites": [["Y", "4e", 0, 0.1758, 0.25], ["Mg", "8f", 0.185, 0.4117, 0.0898], ["Co", "4e", 0, 0.7488, 0.25]]}}, "values": {"formation_energy_eV_per_atom": -0.031, "energy_above_hull_meV_per_atom": 80, "cohesive_energy_eV_per_atom": 3.1, "band_gap_eV": 0.0, "states_at_fermi_level_per_eV_per_atom": 0.64, "unenhanced_sommerfeld_coefficient_mJ_per_K2_per_mol_of_atoms": 1.5, "density_g_per_cm3": 3.81, "volume_Å3_per_atom": 21.4, "magnetic_order": "antiferromagnetic", "kind_of_order_is_decided_in_this_method": true, "net_moment_μB_per_formula_unit": 0.0, "dimensions_of_bonding": 3, "is_polar": false, "nearest_neighbours_Å": {"Co–Co": 2.28, "Mg–Co": 2.62, "Y–Co": 2.83}, "neighbours": {"Y": "4 Co at 2.83 to 2.97 Å, 8 Mg at 3.17 to 3.59 Å and 2 Y at 3.48 Å", "Mg1": "2 Co at 2.75 and 2.77 Å, 6 Mg at 2.95 to 3.55 Å and 4 Y at 3.17 to 3.46 Å", "Mg2": "2 Co at 2.62 and 2.65 Å, 6 Mg at 2.90 to 3.55 Å and 4 Y (2 at 3.31, 1 at 3.52 and 1 at 3.59 Å)", "Co": "1 Co at 2.28 Å, 4 Mg at 2.62 to 2.77 Å and 4 Y at 2.83 to 2.97 Å"}, "lowest_mixture_of_other_formulas": [{"formula": "YMg3", "space_group": "Fm-3m", "share_of_atoms": 0.375, "formation_energy_eV_per_atom": -0.097, "structure_is_from": "the Materials Project"}, {"formula": "Y3Co8", "space_group": "Im-3m", "share_of_atoms": 0.344, "formation_energy_eV_per_atom": -0.14, "structure_is_by_analogy": true}, {"formula": "Y2Mg7", "space_group": "Cmcm", "share_of_atoms": 0.281, "formation_energy_eV_per_atom": -0.092, "structure_is_by_analogy": true}], "energy_above_that_mixture_meV_per_atom": 80}, "notes_on_the_results": {"notes": ["The crystal's relaxation began in space group C2/c with 8 atoms in the primitive cell, and didn't keep that symmetry.", "Another structure of this formula, one from Alexandria in space group C2/c, lies 15 meV per atom above the crystal.", "Against the structure on which the magnetic orders were first compared, the lowest one's relaxation strains the crystal by up to 1.2% and shifts atoms by up to 0.25 Å."]}, "run_times": {"relaxation_and_ground_state": ["The learned potential PET-OMat, first guess at the structure, which DFT may not use (8 atoms): 9 s on 4 vCPUs (AMD EPYC).", "r²SCAN single point, 2 runs (8 atoms): 12 s (240 k-points, light settings) and 15 s (60 k-points, spin-polarised) on 4 vCPUs (AMD EPYC).", "r²SCAN single point, 35 runs (spin-polarised): from 10 s (8 atoms, 240 k-points, light settings) to 4.0 min (32 atoms, 96 k-points, light settings) on 16 vCPUs (AMD EPYC), summing to 19 min.", "r²SCAN relaxation, 10 runs (spin-polarised): from 19 s (8 atoms, 240 k-points, 5 steps) to 2.0 min (16 atoms, 120 k-points, 12 steps) on 16 vCPUs (AMD EPYC), summing to 7.8 min.", "r²SCAN single point with band energies (16 atoms, 270 k-points, bands at 343 k-points, spin-polarised): 86 s on 16 vCPUs (AMD EPYC).", "Together these used 7.5 vCPU-hours."]}}